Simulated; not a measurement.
{"formula": "Mg5MnRh6", "space_group": "Cmmm", "property": "electric field gradients and quadrupole couplings", "method": {"name": "r²SCAN", "program": "dft", "known_error": "In our tests on 74 crystals, none a known magnet or with a U, 83 quadrupole couplings lay typically 10% from the measured ones, but small ones can be far off, and in four salts with nearly degenerate d orbitals Fe's Mössbauer splittings were mostly 1.6 to 3 times too large."}, "notes": ["The gradients are for atoms at rest. Vzz is the tensor's principal value of largest size. A coupling is the size of eQVzz/h, for the isotope's tabulated quadrupole moment Q (Stone, IAEA, INDC(NDS)-0833, 2021). A site's number counts its element's sites in the structure's order.", "The gradients are those of the magnetic state, whose order, uneven filling of the orbitals or slight distortion can give a site a gradient or an asymmetry that the structure's symmetry forbids. Where it makes a site's atoms differ, the largest is given. An NQR line leaves out the hyperfine field of that order, which would split it.", "The remaining notes are on the crystal's structure and ground state.", "r²SCAN can give a metal moments that are too large, or that the real one lacks, and can choose the wrong order."], "caution": "Some of these results are doubtful; see the notes after them.", "structure": {"cell": {"a": 4.345, "b": 13.039, "c": 6.154}, "sites": [["Mg", "2a", 0, 0, 0], ["Mg", "4i", 0, 0.3333, 0], ["Mg", "4j", 0, 0.3318, 0.5], ["Mn", "2d", 0, 0, 0.5], ["Rh", "4l", 0, 0.5, 0.2584], ["Rh", "8n", 0, 0.1634, 0.2528]], "relaxed_in": "r²SCAN", "starting_structure": "a calculated one from the Alexandria database"}, "values": {"sites": {"Mg1": {"Vzz_1e21_V_per_m2": 0.2, "asymmetry": 0.99, "isotope": "25Mg", "quadrupole_coupling_size_MHz": 0.971, "highest_NQR_line_MHz": 0.258}, "Mg2": {"Vzz_1e21_V_per_m2": -0.1, "asymmetry": 0.28, "isotope": "25Mg", "quadrupole_coupling_size_MHz": 0.492, "highest_NQR_line_MHz": 0.145}, "Mg3": {"Vzz_1e21_V_per_m2": -0.02}, "Mn": {"Vzz_1e21_V_per_m2": -0.39, "asymmetry": 0.06, "Vzz_axis": "at 48° to its shortest bond (to Rh)", "isotope": "55Mn", "quadrupole_coupling_size_MHz": 3.08, "highest_NQR_line_MHz": 0.923}, "Rh1": {"Vzz_1e21_V_per_m2": -1.35, "asymmetry": 0.11}, "Rh2": {"Vzz_1e21_V_per_m2": 0.88, "asymmetry": 0.69}}}, "ground_state": {"method": "r²SCAN", "program": "dft", "energy_above_hull_meV_per_atom": 0, "magnetic_order": "antiferromagnetic"}, "repeats": [{"of": "a calculation of field gradients", "report": ["It gave no result. The electrons did not reach self-consistency."]}], "notes_on_the_results": {"notes": ["At Mn, a coarser mesh of k-points changes the gradient by 7%.", "By Löwdin's projections, Mn's d orbitals hold 5.49 electrons, and dxy + dx²−y² − (dxz + dyz)/2 − dz² is −0.02, with z along the axis of Vzz. These counts move charge from anions to cations, so they compare only between sites with like neighbours, and to about 0.03 electron. A positive imbalance makes Vzz more positive, but uneven p orbitals, which aren't counted, often outweigh it.", "At Mg1, Mg2, Mg3, Rh1 and Rh2, a coarser mesh of k-points may change the gradient by up to a quarter, or by 0.04 × 10²¹ V/m² where it is small.", "At Mg3 the asymmetry comes out as 0.17, and 25Mg's coupling and highest NQR line as 0.115 and 0.034 MHz. Only Vzz is given as a value, and it shows only that the gradient is near zero, since in a metal so small a one may be mostly the k-mesh's noise.", "Where the asymmetry is near 1, Vzz's sign and axis say little."]}, "run_times": {"this_property": ["r²SCAN single point with electric field gradients, 2 runs (24 atoms, spin-polarised): 59 s (240 k-points) and 2.0 min (576 k-points) on 16 vCPUs (AMD EPYC).", "r²SCAN single point (24 atoms, 240 k-points, spin-polarised): 79 s on 16 vCPUs (AMD EPYC).", "Together these used 69 vCPU-minutes."]}}